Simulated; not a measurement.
{"formula": "MgHg4Se5", "space_group": "P3m1", "property": "dielectric response", "method": {"name": "r²SCAN perturbation theory for the field, and r²SCAN+rVV10 finite displacements for the vibrations, at 0 K", "program": "dft", "known_error": "In our tests against measurements, in r²SCAN, electronic permittivities were typically 5% off (81 crystals)."}, "notes": ["HSE06, or a U, can also open a gap in a crystal that is really a metal, and an insulator's response then doesn't apply to it.", "The remaining notes are on the crystal's structure and ground state.", "The ground state's two gaps alone don't show whether spin–orbit coupling has inverted the bands."], "caution": "The crystal's structure or ground state is in some doubt; see the notes after the results.", "values": {"static_permittivity": null, "electronic_permittivity": null, "ionic_permittivity": null, "refractive_index": null, "principal_refractive_indices": null, "birefringence": null, "reflectance_below_the_gap": null, "electronic_polarisability_Å3_per_formula_unit": null, "static_permittivity_tensor": null, "electronic_permittivity_tensor": null, "born_charges_e": null, "infrared_active_frequencies_cm-1": null, "permittivity_that_each_adds": null, "other_optical_frequencies_cm-1": null, "highest_polar_longitudinal_frequency_cm-1": null}, "structure": {"cell": {"a": 4.318, "c": 35.222}, "sites": [["Mg", "1a", 0, 0, 0], ["Mg", "1a", 0, 0, 0.1955], ["Hg", "1a", 0, 0, 0.3935], ["Hg", "1a", 0, 0, 0.5964], ["Hg", "1a", 0, 0, 0.7994], ["Hg", "1b", "1/3", "2/3", 0.0958], ["Hg", "1b", "1/3", "2/3", 0.2916], ["Hg", "1b", "1/3", "2/3", 0.4949], ["Hg", "1b", "1/3", "2/3", 0.6979], ["Hg", "1b", "1/3", "2/3", 0.9006], ["Se", "1a", 0, 0, 0.1222], ["Se", "1a", 0, 0, 0.3178], ["Se", "1a", 0, 0, 0.5208], ["Se", "1a", 0, 0, 0.7237], ["Se", "1a", 0, 0, 0.9266], ["Se", "1b", "1/3", "2/3", 0.0201], ["Se", "1b", "1/3", "2/3", 0.2157], ["Se", "1b", "1/3", "2/3", 0.4193], ["Se", "1b", "1/3", "2/3", 0.6223], ["Se", "1b", "1/3", "2/3", 0.8251]], "relaxed_in": "r²SCAN+rVV10", "starting_structure": "a calculated one from the Alexandria database"}, "ground_state": {"method": "r²SCAN+rVV10", "program": "dft", "energy_above_hull_meV_per_atom": 33, "magnetic_order": "none"}, "notes_on_the_results": {"notes": ["No permittivity is given. In r²SCAN+rVV10 the crystal has no gap, so it screens a steady field completely.", "The crystal has no gap in r²SCAN+rVV10, and a separate run found one of 0.22 eV in HSE06. Band gap in HSE06, with spin–orbit coupling: 0.11 eV, against 0.22 eV without it.", "The remaining notes are on the crystal's structure and ground state.", "The ground state's bands, in r²SCAN+rVV10, touch or overlap only slightly, and that functional can close a real gap."]}}